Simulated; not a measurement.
{"formula": "Sm3InS6", "space_group": "Pnnm", "property": "elastic stiffness", "method": {"name": "r²SCAN, from the stresses under strains of about 1% with the atoms relaxed, at 0 K", "program": "our DFT code", "known_error": "In our tests of r²SCAN on semiconductors and insulators without moments, the bulk modulus was typically 6% from the measured one (167 crystals), and the shear modulus 4%, mostly too high (57)."}, "notes": ["The constants are the independent ones, in Voigt's notation, with x along a and y in the plane of a and b.", "The first three moduli are a polycrystal's, as Hill's means of Reuss's and Voigt's bounds, and they give the sound speeds and the Debye temperature. The hydrostatic bulk modulus is a single crystal's, in the limit of zero pressure. The minimum conductivity is Cahill's estimate of what vibrations alone would carry in the same solid fully disordered, at high temperature, and isn't the crystal's.", "An elastically stable crystal can still have unstable vibrations.", "With 4f held in the core, any softening from those electrons' order or their response to a strain is left out. In our tests on 19 such crystals of trivalent lanthanides, eight of them elements, the bulk modulus was typically 4% from the measured one.", "The remaining notes are on the crystal's structure and ground state.", "Sm is calculated as trivalent, with its 4f electrons held in the core, so their moment and levels are left out. Its PAW file is pslibrary's, regenerated with an added f projector that was set by agreement with VASP.", "Sm's empty 4f level may really lie below the conduction band, and narrow the gap.", "The gap in r²SCAN is typically 20 to 30% too narrow, by our tests."], "structure": {"cell": {"a": 13.709, "b": 16.65, "c": 3.918}, "sites": [["Sm", "4g", 0.2482, 0.1059, 0], ["Sm", "4g", 0.311, 0.8538, 0], ["Sm", "4g", 0.4597, 0.2768, 0], ["In", "2a", 0, 0, 0], ["In", "2c", 0, 0.5, 0], ["S", "4g", 0.1114, 0.2528, 0], ["S", "4g", 0.1121, 0.885, 0], ["S", "4g", 0.182, 0.7135, 0], ["S", "4g", 0.1896, 0.4801, 0], ["S", "4g", 0.4054, 0.584, 0], ["S", "4g", 0.4794, 0.1034, 0]], "relaxed_in": "r²SCAN", "starting_structure": "a measured one from the Crystallography Open Database"}, "values": {"bulk_modulus_GPa": 83.5, "shear_modulus_GPa": 40.6, "young_modulus_GPa": 105, "poisson_ratio": 0.29, "elastically_stable": true, "elastic_constants_GPa": {"C11": 127, "C12": 64.6, "C13": 51.4, "C22": 140, "C23": 51.0, "C33": 152, "C44": 42.5, "C55": 40.6, "C66": 37.5}, "density_g_per_cm3": 5.63, "hydrostatic_bulk_modulus_GPa": 83.4, "bulk_modulus_bounds_GPa": [83.4, 83.6], "shear_modulus_bounds_GPa": [40.2, 40.9], "universal_anisotropy_index": 0.08, "bulk_over_shear_modulus": 2.06, "young_moduli_along_x_y_z_GPa": [91.1, 102, 125], "linear_compressibilities_along_x_y_z_per_TPa": [4.45, 3.7, 3.84], "longitudinal_sound_speed_km_per_s": 4.94, "transverse_sound_speed_km_per_s": 2.68, "mean_sound_speed_km_per_s": 2.99, "debye_temperature_K": 316, "minimum_lattice_thermal_conductivity_W_per_m_K": 0.72}, "ground_state": {"method": "r²SCAN", "program": "our DFT code", "energy_above_hull_meV_per_atom": 0, "magnetic_order_without_4f_moments": "none"}, "run_times": {"this_property": ["Our DFT code, r²SCAN relaxation in a fixed cell for the elastic constants, 6 runs (40 atoms, 24 k-points): from 67 s (4 steps) to 14 min (5 steps) on 4 vCPUs, summing to 26 min.", "Our DFT code, r²SCAN relaxation in a fixed cell for the elastic constants (40 atoms, 24 k-points, 3 steps): 5 s on one H100 GPU.", "Together these used 1.7 vCPU-hours and 5 s of an H100."]}}